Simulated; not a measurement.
{"formula": "CaNb4Se8", "space_group": "C2/m", "property": "magnetic ground state among collinear orders", "method": {"name": "r²SCAN", "program": "dft", "known_error": "On metals with no moment on V to Ni or in an f shell in our tests, it told rightly whether a magnet has a net moment or is an antiferromagnet in 4 of 7, gave moments to 7 of 18 that have no magnetic order, and made weak magnets' moments several times too large. Its competing phases and elements may have used any of our builds. Put on one zero, their energies agreed within 0.13 meV per atom in nine of ten, but about one magnetic run in fifty ended in another state."}, "notes": ["The moments are spins alone, and a site's is that within a sphere whose radius is about 0.4 of its atom's shortest bond.", "A label such as Nb1 counts that element's sites, in the structure's order.", "r²SCAN can give a metal moments that are too large, or that the real one lacks, and can choose the wrong order."], "caution": "Some of these results are doubtful; see the notes after them.", "values": {"magnetic_order": "antiferromagnetic", "kind_of_order_is_decided_in_this_method": true, "net_moment_μB_per_formula_unit": 0.0, "site_moments_μB": {"Nb1": [0.41, -0.41]}, "list_of_orders": [{"order": "the ground state's order (spins opposed in all of the Nb1–Nb1 pairs at 2.89 Å, all at 4.31 Å, all at 6.22 Å and none at 7.15 Å)", "energy_meV_per_magnetic_atom": -23}, {"order": "spins opposed in all of the Nb1–Nb1 pairs at 2.89 Å, all at 4.31 Å, all at 6.22 Å and 1/3 at 7.15 Å", "energy_meV_per_magnetic_atom": -21}, {"order": "spins opposed in all of the Nb1–Nb1 pairs at 2.89 Å, all at 4.31 Å, none at 6.22 Å and 2/3 at 7.15 Å", "energy_meV_per_magnetic_atom": -13.6}, {"order": "parallel spins", "energy_meV_per_magnetic_atom": 0}]}, "structure": {"cell": {"a": 12.393, "b": 7.221, "c": 9.117, "beta": 128.9}, "sites": [["Ca", "2a", 0, 0, 0], ["Nb", "4h", 0, 0.2981, 0.5], ["Nb", "4i", 0.2774, 0, 0.5049], ["Se", "4i", 0.0012, 0, 0.6861], ["Se", "4i", 0.4605, 0, 0.2349], ["Se", "8j", 0.2296, 0.2556, 0.2745]], "relaxed_in": "r²SCAN", "starting_structure": "a calculated one from the Alexandria database"}, "ground_state": {"method": "r²SCAN", "program": "dft", "energy_above_hull_meV_per_atom": 66}, "notes_on_the_results": {"notes": ["By their coarse meshes of k-points, the list's energies can be several meV off.", "Spins are opposed in all of the Nb1–Nb1 pairs at 2.92 Å.", "This is the lowest state found from 23 collinear starts. The list's distances and energies, per magnetic atom, are from rougher runs with fewer k-points, on the structure relaxed from parallel spins. With the two compared states relaxed and with the full k-points, this state lies 27 meV per magnetic atom below parallel spins. The list leaves out further states, from −13.0 up. The atoms that count as magnetic here are half of the Nb.", "The ground state's bands, in r²SCAN, touch or overlap only slightly, and that functional can close a real gap."]}}